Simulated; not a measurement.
{"formula": "HgUO2(TeO3)2", "space_group": "C2/m", "property": "band gap", "method": {"name": "HSE06, without phonons or spin–orbit coupling, but for the values that name the coupling", "program": "dft", "known_error": ""}, "notes": ["HSE06's band edges were sought on its k-mesh, at points where the ground state's bands lie at or near their edges, and where its own levels pointed to a narrower gap. So a place that symmetry doesn't fix is usually taken from those bands, and is only rough.", "The change that spin–orbit coupling makes to the gap is from HSE06 made self-consistent with it.", "Coordinates of k are in the reciprocal axes of the conventional cell."], "structure": {"cell": {"a": 12.568, "b": 5.942, "c": 5.453, "beta": 112.2}, "sites": [["Hg", "2a", 0, 0, 0], ["U", "2d", 0, 0.5, 0.5], ["Te", "4i", 0.2148, 0, 0.7047], ["O", "4i", 0.1616, 0, 0.9862], ["O", "4i", 0.4328, 0, 0.1437], ["O", "8j", 0.1225, 0.2269, 0.4844]], "relaxed_in": "r²SCAN+rVV10", "starting_structure": "a calculated one from the Alexandria database"}, "values": {"band_gap_eV": 3.87, "gap_type": "indirect", "valence_top_at": "zone-boundary point k = (1, 0, −0.5)", "conduction_bottom_at": "near k = (0.65, 0, −0.33)", "least_direct_gap_eV": 3.91, "least_direct_gap_at": "zone-boundary point k = (1, 0, −0.5)", "band_gap_with_spin_orbit_eV": 3.72, "gap_type_with_spin_orbit": "indirect, but nearly direct", "least_direct_gap_with_spin_orbit_eV": 3.74}, "ground_state": {"method": "r²SCAN+rVV10", "program": "dft", "energy_above_hull_meV_per_atom": 29, "band_gap_eV": 2.33, "band_gap_with_spin_orbit_eV": 2.15, "magnetic_order": "none"}, "notes_on_the_results": {"notes": ["At their nearest, the two edges' k-points lie 0.23 Å⁻¹ apart.", "A uranyl group also absorbs light from about 2.5 eV (Skrodzki et al., 2018, Sci. Rep. 8, 11629), by an excitation within the group, which a band gap leaves out."]}, "run_times": {"this_property": ["HSE06 single point with band energies, 2 runs (12 atoms, bands at 3 k-points): 57 s (24 k-points) and 1.7 min (48 k-points) on 16 vCPUs (Intel Xeon).", "HSE06+SOC single point with band energies (12 atoms, 24 k-points, bands at 3 k-points): 3.1 min on 16 vCPUs (Intel Xeon).", "Together these used 93 vCPU-minutes."]}}